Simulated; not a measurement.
{"formula": "Sr2Co(SeO3)2Cl2", "space_group": "P2_1/c", "property": "effective masses", "method": {"name": "r²SCAN+U without spin–orbit coupling or phonons, as the bare bands' conductivity masses, averaged over each edge's carriers at 300 K", "program": "The DFT code and BoltzTraP2 26.3.1"}, "notes": ["A carrier's mass is the harmonic mean over directions.", "The distance to the next band is the least at one k-point, among the states within 0.1 eV of the edge.", "The moments are held in their order, which a real crystal may have lost at 300 K. Another order, even of nearly the same energy, can halve or double a heavy mass.", "Values are capped at 50 mₑ. A heavier mass is only rough, and the interpolation's noise can make it far too light.", "These masses can depend strongly on the U, and with the same U two codes differed by a quarter in one of our tests. Real carriers in such a crystal may hop as small polarons, which are left out.", "The remaining notes are on the crystal's structure and ground state.", "In our tests on oxides, the gap in r²SCAN with a U missed measured ones by 0.5 eV on average, and was about as often too wide as too narrow.", "r²SCAN+U can choose the wrong magnetic order, or give one to a crystal that really has none."], "caution": "Some of these results are doubtful; see the notes after them.", "values": {"electron_mass_mₑ": "over 50", "electron_masses_by_direction_mₑ": {"along b": "over 50", "at 9° from a": "over 50", "at 9° from the normal to the ab plane": "over 50"}, "electron_density_of_states_mass_mₑ": 21, "effective_density_of_conduction_states_at_300_K_per_cm3": 2.5e+21, "distance_to_the_next_conduction_band_of_its_spin_eV": 0.0, "hole_mass_mₑ": 9.4, "hole_masses_by_direction_mₑ": {"at 24° from [101]": 4.0, "along b": 18, "at 24° from [10−1]": "over 50"}, "hole_density_of_states_mass_mₑ": 11, "effective_density_of_valence_states_at_300_K_per_cm3": 8.7e+20, "distance_to_the_next_valence_band_of_its_spin_eV": 0.0}, "structure": {"cell": {"a": 5.371, "b": 6.45, "c": 13.211, "beta": 111.27}, "sites": [["Sr", "4e", 0.2817, 0.201, 0.7666], ["Co", "2a", 0, 0, 0], ["Se", "4e", 0.42, 0.7383, 0.9252], ["Cl", "4e", 0.064, 0.6709, 0.107], ["O", "4e", 0.1261, 0.6235, 0.3794], ["O", "4e", 0.3795, 0.573, 0.8227], ["O", "4e", 0.3838, 0.0785, 0.106]], "relaxed_in": "r²SCAN+U (U = 2.3 eV on Co)", "starting_structure": "a calculated one from the Materials Project"}, "ground_state": {"method": "r²SCAN+U", "program": "dft", "energy_above_hull_meV_per_atom": 0, "magnetic_order": "antiferromagnetic"}, "notes_on_the_results": {"notes": ["Electrons: 140 mₑ along b, 350 at 9° from a and 1000 at 9° from the normal to the ab plane, with a harmonic mean of 270. Their density-of-states mass, with all bands and valleys, is 21.4 mₑ. At the edge's own wavevector, the next band of its spin lies 0.01 eV higher. Among the states within 0.1 eV of the edge, that vertical distance falls to zero.", "Holes: 4.03 mₑ at 24° from [101], 18.4 along b and 55 at 24° from [10−1], with a harmonic mean of 9.36. Their density-of-states mass, with all bands and valleys, is 10.6 mₑ. At the edge's own wavevector, the next band of its spin lies 0.08 eV lower. Among the states within 0.1 eV of the edge, that vertical distance falls to zero.", "The magnetic cell is twice as large as the crystal's primitive cell. That folds the bands, so the next band can be the same one, brought from another wavevector."], "on_the_method": {"known_error": "We have no test on magnets or on bands as narrow as its electrons' and holes', whose masses depend strongly on the functional and the U, and whose real carriers often hop as small polarons."}}, "run_times": {"this_property": ["r²SCAN+U single point with band energies, 7 runs (52 atoms, 48 k-points, spin-polarised): from 82 s (bands at 25 k-points) to 6.5 min (bands at 160 k-points) on 16 vCPUs (AMD EPYC), summing to 31 min.", "BoltzTraP2, band interpolation and Boltzmann transport (52 atoms, 28 bands, 239 irreducible k-points): 5 s on 4 vCPUs (AMD EPYC).", "Together these used 8.4 vCPU-hours."]}}